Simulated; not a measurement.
{"formula": "Cs3NaU3S8", "space_group": "R-3m", "property": "band gap", "method": {"name": "HSE06, without phonons or spin–orbit coupling", "program": "dft", "known_error": "We have no test on such magnets, and in our tests on four magnetic dioxides of actinides HSE06 missed the measured gap by 0.3 eV on average."}, "notes": ["Spin–orbit coupling, which is left out, splits a partly filled f shell, and may change this gap markedly.", "The remaining notes are on the crystal's structure and ground state.", "A partly filled 5f shell has several states in r²SCAN, and a calculation can end in one that is up to 0.1 eV per atom above the lowest, with another gap and another ranking of the magnetic orders.", "The ground state's moments on uranium are the spins alone, without the orbital moments that spin–orbit coupling brings. The real moments on uranium, and their order, may be quite different, or they may vanish.", "r²SCAN puts the filled 5f levels of uranium too high and the empty ones too low, so the real gap may be much wider than r²SCAN's.", "r²SCAN+rVV10 can choose the wrong magnetic order, or give one to a crystal that really has none."], "caution": "Some of these results are doubtful; see the notes after them.", "values": {"band_gap_eV": 2.37, "gap_type": "direct", "valence_top_at": "Γ", "conduction_bottom_at": "Γ", "least_direct_gap_eV": 2.37, "band_gap_with_spin_orbit_eV": null}, "structure": {"cell": {"a": 8.157, "c": 23.989}, "sites": [["Cs", "9d", 0.5, 0, 0.5], ["Na", "3a", 0, 0, 0], ["U", "9e", 0.5, 0, 0], ["S", "6c", 0, 0, 0.2722], ["S", "18h", 0.1554, 0.8446, 0.6068]], "relaxed_in": "r²SCAN+rVV10", "starting_structure": "a calculated one from the Alexandria database"}, "ground_state": {"method": "r²SCAN+rVV10", "program": "dft", "energy_above_hull_meV_per_atom": 19, "band_gap_eV": 0.52, "band_gap_with_spin_orbit_eV": 0.41, "magnetic_order": "ferromagnetic", "kind_of_order_is_decided_in_this_method": false}, "notes_on_the_results": {"notes": ["Both edges belong to the majority spin.", "HSE06's state is the lower of two that were found with the d or f orbitals filled differently, by 2 meV per atom.", "HSE06 with spin–orbit coupling isn't set up here for magnets. The change that the coupling makes in r²SCAN+rVV10 would leave a gap of 2.27 eV, but what it does to this partly filled shell there needn't hold in HSE06.", "The remaining notes are on the crystal's structure and ground state.", "The magnetic order is undecided, since the lowest states are too close to rank with confidence."]}, "run_times": {"this_property": ["HSE06 single point with band energies, 2 runs (15 atoms, 16 k-points, bands at 3 k-points, spin-polarised): 4.2 to 5.2 min each on 16 vCPUs (Intel Xeon).", "PBEsol+U single point, 2 runs (15 atoms, 9 k-points, spin-polarised): 17 to 87 s each on 4 vCPUs (Intel Xeon).", "PBEsol+U search for the lowest filling of the orbitals (15 atoms, 9 k-points, spin-polarised, light settings): 3.3 min on 4 vCPUs (Intel Xeon).", "Together these used 2.8 vCPU-hours."]}}